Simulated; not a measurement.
{"film": "organosilicate glass (SiCOH) with two methyl groups to three Si", "gas": "HBr", "bond": "Si–O", "reaction": "Si–O + HBr → Si–Br + H–O", "method": "Plane-wave PAW DFT in VASP 6.6.1, at Γ, in fixed periodic cells with one molecule and no spin. The learned potential PET-MAD, with D3(BJ), proposed paths from each bond's roomiest sides, chose the bonds that DFT repeats, and chose the optimiser's steps. r²SCAN+rVV10 converged every minimum and saddle on its own forces at 400 eV, and relaxed down both sides of each saddle. Vibrations, and the energies that an outcome or a doubt quotes, are also at those settings. The other energies are single points at those structures, at 600 eV and with harder PAW datasets for most non-metals, in r²SCAN+rVV10, r²SCAN, rev-vdW-DF2 and PBE0-D3(BJ), of which the last three may prefer other structures. The top and the products were also tried as a triplet and with opposed spins, in r²SCAN+rVV10.", "cells": "The film is modelled by 5 periodic cells, with no surface, which were chosen from 12 for a low energy and a wide gap. Each was built from chosen groups, with no dangling bond, by Wooten, Winer and Weaire's bond switching on our own rough springs, at a chosen 1.45 g/cm³, so its chemistry is assumed, and a deposited film has more defects. The learned potential PET-MAD-S 1.6 then relaxed each, with or without a brief anneal, and kept whichever of 50 or more local disturbances lowered it, and r²SCAN+rVV10 relaxed it to zero stress. This record uses 3 of them, with their atoms relaxed again in VASP.", "atoms_in_a_cell": {"Si": 27, "C": 18, "O": 45, "H": 54}, "check_against_measurements": "These reactions missed our check against the literature, which is thin, and covers only H₂O and H₂ at Si–O, Ge–O, Si–Si and Si–N. With zero-point energies, r²SCAN+rVV10's lowest energies of reaction were 0.5 to 1.6 eV under four measured enthalpies, in silica, a sodium silicate and amorphous silicon, with one sign right. That mean error of 1.1 eV, or 530% of their size, misses both our first mark of 35% and the looser 0.3 eV that replaced it. Looking afterwards, we found each measured value between our lowest and typical ones, so these quickly made cells' most strained bonds are probably weaker than those that such measurements see. Only two of three measured orders were right, as H₂ came out harder to free from silicon than from its nitride. Two barriers met their mark of 25% on average, which says little: H₂'s release from silicon was 36% too high, and SiO₂'s typical barrier for H₂O matched a value that a model only extrapolates from the growth of cracks.", "known_errors": "In 14 such reactions of small molecules, all four functionals put the top too low against CCSD(T), by 0.16 to 0.23 eV on average (12 to 18%). So their agreement doesn't bound the error, and a rate may be 10³ to 10⁴ times too high at 25 °C, though tunnelling would raise the true one. Their energies of reaction were 0.03 to 0.05 eV off (4 to 8%). At 26 bonds in films, none of them a sulphide or selenide, our second DFT code agreed in r²SCAN+rVV10 to about 0.01 eV (1 to 2%). So did a 2×2×2 mesh, but for In₂O₃ and silicon's Si–Si, where it was 0.05 to 0.08 eV higher (3 to 13%). The search can miss the molecule's lowest pose near a bond, which leaves a barrier too low. The rest is by the learned potential. In a cell twice as wide, tops moved by 0.05 eV on average (3%) and products by 0.08 eV (13%), mostly down. The choice of random bonds leaves a typical value unsure by about 0.2 eV (11% of a top, and 27% of an energy of reaction), and a lowest value depends on these cells' few most strained bonds. In eight cases of silicon's compounds with no metal, a search with twice the effort moved no lowest or median top or energy of reaction by over 0.07 eV (7% of their mean size).", "definitions": "The molecule H–Y splits across one of the film's bonds M–X, to give M–Y and X–H. Here M is Si, X is O, and Y is the molecule's Br. Energies over the free gas include the strain of making room in a cell of fixed volume, which a surface would spare, and which can outweigh the bonds' own energies in a dense film or for a large molecule. The molecule reacts alone, inside the film. A second molecule, a surface, a charge or a radical can lower the barrier greatly. Other reactions, as where H goes to an atom that isn't bonded to M, weren't searched, and may be easier or end lower. These products too may lie lower once they have moved further apart. The top is the path's highest saddle, and the barrier counts from the lowest minimum found before it, which is usually the intact molecule near the bond or bound to M. Its way through the film to that minimum isn't included, and may be the slower step. The potential also proposed other forms of the molecule and of the products near the path's two ends, and the ways between those and the path weren't followed. The energy of reaction is that of the products' lowest form found. Where the film relaxed lower once the gas was taken away, energies count from that. Rates are for one bond, by harmonic transition-state theory, with no tunnelling or back reaction. Only the molecule, M, X and X's own H vibrate, none more softly than 60 cm⁻¹. A prefactor goes with the barrier as given, and so holds the zero-point term. The rate at 1 bar is the rate once there times the chance that a molecule is there, in equilibrium with an ideal gas, and free energies have each gas at 1 bar. The film needn't last at these temperatures.", "search": "The cells have 270 such bonds. The potential searched 24 at random, and 24 more whose tops or products were their cell's lowest in a quicker look at the rest. At the random ones it found a saddle at 20 and products that didn't last at 4. Those counts aren't DFT's.", "summary_eV": {"the lowest top over the free gas": {"r²SCAN+rVV10": 0.72, "r²SCAN": 1.01, "rev-vdW-DF2": 0.72, "PBE0-D3(BJ)": 0.7}, "the barrier at the bond with the lowest top": {"r²SCAN+rVV10": 0.87, "r²SCAN": 0.86, "rev-vdW-DF2": 0.78, "PBE0-D3(BJ)": 0.84}, "the lowest energy of reaction": {"r²SCAN+rVV10": -0.2, "r²SCAN": 0.1, "rev-vdW-DF2": -0.18, "PBE0-D3(BJ)": -0.27}, "a typical top over the free gas": {"r²SCAN+rVV10": 1.25, "r²SCAN": 1.56, "rev-vdW-DF2": 1.21, "PBE0-D3(BJ)": 1.25, "note": "It's over 3 bonds."}, "a typical barrier": {"r²SCAN+rVV10": 1.64, "r²SCAN": 1.69, "rev-vdW-DF2": 1.56, "PBE0-D3(BJ)": 1.65, "note": "It's over 3 bonds."}, "a typical energy of reaction": {"r²SCAN+rVV10": 0.53, "r²SCAN": 0.84, "rev-vdW-DF2": 0.58, "PBE0-D3(BJ)": 0.49, "note": "It's over 3 bonds."}}, "methods_agree_on": {"the sign of the lowest energy of reaction": false, "the sign of a typical energy of reaction": true, "the order of the bonds' tops": true, "the order of their energies of reaction": true}, "bonds": [{"cell": 1, "atoms_M_and_X": [2, 87], "chosen_for": "being typical", "outcome": "The path has one saddle. The barrier counts from another minimum of the molecule's, which lies 0.10 eV under the path's start. That minimum was found close by in another search, which may not be among these runs. With the rest of the film held, the reacting atoms have no unstable vibration at the top, so their softest stands in for it, and any rate is rougher.", "over_the_free_gas_and_the_bare_film_eV": {"before the top": {"r²SCAN+rVV10": -0.36, "r²SCAN": -0.08, "rev-vdW-DF2": -0.3, "PBE0-D3(BJ)": -0.36}, "top": {"r²SCAN+rVV10": 1.32, "r²SCAN": 1.63, "rev-vdW-DF2": 1.28, "PBE0-D3(BJ)": 1.32}, "products": {"r²SCAN+rVV10": 0.6, "r²SCAN": 0.9, "rev-vdW-DF2": 0.64, "PBE0-D3(BJ)": 0.55}}, "barrier_eV": {"r²SCAN+rVV10": 1.68, "r²SCAN": 1.71, "rev-vdW-DF2": 1.58, "PBE0-D3(BJ)": 1.68}, "r²SCAN+rVV10": {"zero-point_energies_to_add_eV": {"before the top": 0.05, "top": 0.13, "products": 0.14}, "bare_film": {"M's_neighbours_Å": "O 1.62, O 1.63, O 1.63, C 1.83", "X's_neighbours_Å": "Si 1.62, Si 1.62", "angles_at_X_from_M_degrees": [150], "distances_Å": {"M–X": 1.62}, "Bader_charges": {"M": 3.16, "X": -1.64}, "gap_at_Γ_eV": {"r²SCAN+rVV10": 6.13, "PBE0-D3(BJ)": 7.91}}, "before the top": {"distances_Å": {"M–X": 1.62, "M–Y": 5.42, "Y–H": 1.44, "X–H": 5.43}, "Bader_charges": {"M": 3.15, "X": -1.64, "Y": -0.23, "H": 0.22}, "Y's_neighbours_Å": "H 1.44", "gap_at_Γ_eV": {"r²SCAN+rVV10": 5.98, "PBE0-D3(BJ)": 7.65}}, "top": {"distances_Å": {"M–X": 2.23, "M–Y": 2.37, "Y–H": 2.63, "X–H": 0.97}, "Bader_charges": {"M": 2.98, "X": -1.44, "Y": -0.68, "H": 0.64}, "gap_at_Γ_eV": {"r²SCAN+rVV10": 5.29, "PBE0-D3(BJ)": 6.95}}, "products": {"distances_Å": {"M–X": 3.69, "M–Y": 2.21, "Y–H": 2.9, "X–H": 0.97}, "Bader_charges": {"M": 3.02, "X": -1.47, "Y": -0.7, "H": 0.65}, "Y's_neighbours_Å": "Si 2.21", "gap_at_Γ_eV": {"r²SCAN+rVV10": 6.01, "PBE0-D3(BJ)": 7.69}}, "atoms_about_M_at_the_top_Å": "Si(M) 0.00 0.00 0.00; O 0.53 0.30 1.53; O 0.03 -1.66 0.06; C -1.75 0.57 -0.18; O(X) 0.44 -0.57 -2.11; Br(Y) 1.20 1.89 -0.78; H -2.32 0.10 0.62; H -1.82 1.65 -0.07; H -2.20 0.27 -1.13; H(H) 0.29 0.25 -2.62; H -1.02 2.10 -2.34; Si 1.93 -1.22 -2.54; O 3.02 -0.84 -1.42; O 1.75 -2.79 -2.75; O 2.28 -0.47 -3.94; H 4.08 2.21 -1.50", "rates": {"25 °C": {"log10_prefactor_per_s": 10.5, "log10_rate_once_there_per_s": -17.8, "log10_rate_at_1_bar_per_s": -19.8, "its_range_over_the_methods": [-24.9, -19.0], "free_energy_of_reaction_eV": 1.18}, "400 °C": {"log10_prefactor_per_s": 11.3, "log10_rate_once_there_per_s": -1.3, "log10_rate_at_1_bar_per_s": -6.1, "its_range_over_the_methods": [-8.3, -5.7], "free_energy_of_reaction_eV": 1.74}, "900 °C": {"log10_prefactor_per_s": 11.5, "log10_rate_once_there_per_s": 4.3, "log10_rate_at_1_bar_per_s": -1.3, "its_range_over_the_methods": [-2.6, -1.1], "free_energy_of_reaction_eV": 2.45}}}}, {"cell": 2, "atoms_M_and_X": [21, 71], "chosen_for": "being typical", "outcome": "The path has one saddle. The barrier counts from another minimum of the molecule's, which lies 0.12 eV under the path's start. With the rest of the film held, the reacting atoms have no unstable vibration at the top, so their softest stands in for it, and any rate is rougher.", "over_the_free_gas_and_the_bare_film_eV": {"before the top": {"r²SCAN+rVV10": -0.38, "r²SCAN": -0.13, "rev-vdW-DF2": -0.37, "PBE0-D3(BJ)": -0.41}, "top": {"r²SCAN+rVV10": 1.19, "r²SCAN": 1.51, "rev-vdW-DF2": 1.17, "PBE0-D3(BJ)": 1.19}, "products": {"r²SCAN+rVV10": 0.41, "r²SCAN": 0.75, "rev-vdW-DF2": 0.5, "PBE0-D3(BJ)": 0.38}}, "barrier_eV": {"r²SCAN+rVV10": 1.57, "r²SCAN": 1.64, "rev-vdW-DF2": 1.54, "PBE0-D3(BJ)": 1.6}, "r²SCAN+rVV10": {"zero-point_energies_to_add_eV": {"before the top": 0.05, "top": 0.11, "products": 0.13}, "bare_film": {"M's_neighbours_Å": "O 1.61, O 1.62, O 1.62, O 1.63", "X's_neighbours_Å": "Si 1.62, Si 1.64", "angles_at_X_from_M_degrees": [139], "distances_Å": {"M–X": 1.62}, "Bader_charges": {"M": 3.26, "X": -1.65}, "gap_at_Γ_eV": {"r²SCAN+rVV10": 6.23, "PBE0-D3(BJ)": 7.97}}, "before the top": {"distances_Å": {"M–X": 1.62, "M–Y": 5.82, "Y–H": 1.45, "X–H": 4.96}, "Bader_charges": {"M": 3.26, "X": -1.65, "Y": -0.26, "H": 0.25}, "Y's_neighbours_Å": "H 1.45", "gap_at_Γ_eV": {"r²SCAN+rVV10": 5.91, "PBE0-D3(BJ)": 7.55}}, "top": {"distances_Å": {"M–X": 1.84, "M–Y": 2.69, "Y–H": 2.01, "X–H": 1.01}, "Bader_charges": {"M": 3.18, "X": -1.54, "Y": -0.66, "H": 0.63}, "gap_at_Γ_eV": {"r²SCAN+rVV10": 5.08, "PBE0-D3(BJ)": 6.61}}, "products": {"distances_Å": {"M–X": 3.28, "M–Y": 2.24, "Y–H": 2.44, "X–H": 0.97}, "Bader_charges": {"M": 3.15, "X": -1.46, "Y": -0.7, "H": 0.63}, "Y's_neighbours_Å": "Si 2.24", "gap_at_Γ_eV": {"r²SCAN+rVV10": 6.05, "PBE0-D3(BJ)": 7.79}}, "atoms_about_M_at_the_top_Å": "Si(M) 0.00 0.00 0.00; O -1.18 0.74 0.78; O 0.59 0.98 -1.14; O -0.65 -1.17 -0.92; O(X) 0.44 -1.34 1.18; H(H) 1.10 -0.89 1.80; Br(Y) 2.03 0.88 1.54; Si 0.53 -3.05 1.04; O 1.69 -3.33 -0.05; O -0.89 -3.62 0.58; H 1.80 3.68 1.26; C 0.98 -3.66 2.71; H 4.77 0.26 1.04; H 1.96 -3.31 3.03; H 3.80 -1.42 2.94", "rates": {"25 °C": {"log10_prefactor_per_s": 10.9, "log10_rate_once_there_per_s": -15.6, "log10_rate_at_1_bar_per_s": -17.1, "its_range_over_the_methods": [-22.5, -16.8], "free_energy_of_reaction_eV": 0.98}, "400 °C": {"log10_prefactor_per_s": 11.4, "log10_rate_once_there_per_s": -0.3, "log10_rate_at_1_bar_per_s": -4.9, "its_range_over_the_methods": [-7.3, -4.8], "free_energy_of_reaction_eV": 1.52}, "900 °C": {"log10_prefactor_per_s": 11.6, "log10_rate_once_there_per_s": 4.8, "log10_rate_at_1_bar_per_s": -0.6, "its_range_over_the_methods": [-2.0, -0.6], "free_energy_of_reaction_eV": 2.21}}}}, {"cell": 3, "atoms_M_and_X": [5, 79], "chosen_for": "a low top", "outcome": "The path has one saddle. With the rest of the film held, the reacting atoms have no unstable vibration at the top, so their softest stands in for it, and any rate is rougher.", "over_the_free_gas_and_the_bare_film_eV": {"before the top": {"r²SCAN+rVV10": -0.4, "r²SCAN": -0.12, "rev-vdW-DF2": -0.33, "PBE0-D3(BJ)": -0.38}, "top": {"r²SCAN+rVV10": 0.8, "r²SCAN": 1.08, "rev-vdW-DF2": 0.76, "PBE0-D3(BJ)": 0.79}, "products": {"r²SCAN+rVV10": -0.17, "r²SCAN": 0.1, "rev-vdW-DF2": -0.15, "PBE0-D3(BJ)": -0.2}}, "barrier_eV": {"r²SCAN+rVV10": 1.19, "r²SCAN": 1.2, "rev-vdW-DF2": 1.09, "PBE0-D3(BJ)": 1.17}, "r²SCAN+rVV10": {"zero-point_energies_to_add_eV": {"before the top": 0.04, "top": 0.13, "products": 0.13}, "bare_film": {"M's_neighbours_Å": "O 1.62, O 1.63, O 1.64, C 1.83", "X's_neighbours_Å": "Si 1.63, Si 1.64", "angles_at_X_from_M_degrees": [140], "distances_Å": {"M–X": 1.63}, "Bader_charges": {"M": 3.15, "X": -1.65}, "gap_at_Γ_eV": {"r²SCAN+rVV10": 6.12, "PBE0-D3(BJ)": 7.88}}, "before the top": {"distances_Å": {"M–X": 1.65, "M–Y": 4.02, "Y–H": 1.44, "X–H": 1.97}, "Bader_charges": {"M": 3.15, "X": -1.64, "Y": -0.2, "H": 0.2}, "Y's_neighbours_Å": "H 1.44", "gap_at_Γ_eV": {"r²SCAN+rVV10": 5.86, "PBE0-D3(BJ)": 7.49}}, "top": {"distances_Å": {"M–X": 2.05, "M–Y": 2.42, "Y–H": 2.29, "X–H": 0.98}, "Bader_charges": {"M": 3.0, "X": -1.51, "Y": -0.68, "H": 0.65}, "gap_at_Γ_eV": {"r²SCAN+rVV10": 5.43, "PBE0-D3(BJ)": 7.04}}, "products": {"distances_Å": {"M–X": 4.08, "M–Y": 2.22, "Y–H": 2.98, "X–H": 0.97}, "Bader_charges": {"M": 3.02, "X": -1.46, "Y": -0.71, "H": 0.64}, "Y's_neighbours_Å": "Si 2.22", "gap_at_Γ_eV": {"r²SCAN+rVV10": 6.08, "PBE0-D3(BJ)": 7.75}}, "atoms_about_M_at_the_top_Å": "Si(M) 0.00 0.00 0.00; O -0.56 -0.73 -1.36; O 0.74 1.43 -0.40; C 1.48 -0.95 0.61; O(X) -1.59 1.28 0.15; Br(Y) -1.38 -1.02 1.70; H 1.77 -0.58 1.60; H 1.23 -2.02 0.70; H 2.34 -0.83 -0.06; H(H) -2.28 0.79 0.64; Si -2.04 2.79 -0.48; O -3.02 -0.06 -2.05; O -1.45 2.89 -1.98; H -4.18 -0.13 1.02; C -1.46 4.14 0.61; O -3.65 2.74 -0.52; H -0.58 -2.18 4.07; H -4.30 1.28 2.11; C -4.76 0.77 1.26", "rates": {"25 °C": {"log10_prefactor_per_s": 10.2, "log10_rate_once_there_per_s": -10.0, "log10_rate_at_1_bar_per_s": -11.0, "its_range_over_the_methods": [-15.7, -10.3], "free_energy_of_reaction_eV": 0.4}, "400 °C": {"log10_prefactor_per_s": 10.9, "log10_rate_once_there_per_s": 2.0, "log10_rate_at_1_bar_per_s": -2.2, "its_range_over_the_methods": [-4.3, -1.9], "free_energy_of_reaction_eV": 0.94}, "900 °C": {"log10_prefactor_per_s": 11.2, "log10_rate_once_there_per_s": 6.0, "log10_rate_at_1_bar_per_s": 0.9, "its_range_over_the_methods": [-0.3, 1.1], "free_energy_of_reaction_eV": 1.62}}}}, {"cell": 3, "atoms_M_and_X": [7, 62], "chosen_for": "low products", "outcome": "The path has one saddle. The barrier counts from another minimum of the molecule's, which lies 0.26 eV under the path's start. That minimum was found close by in another search, which may not be among these runs. With the rest of the film held, the reacting atoms have no unstable vibration at the top, so their softest stands in for it, and any rate is rougher.", "over_the_free_gas_and_the_bare_film_eV": {"before the top": {"r²SCAN+rVV10": -0.44, "r²SCAN": -0.2, "rev-vdW-DF2": -0.4, "PBE0-D3(BJ)": -0.45}, "top": {"r²SCAN+rVV10": 1.16, "r²SCAN": 1.43, "rev-vdW-DF2": 1.16, "PBE0-D3(BJ)": 1.14}, "products": {"r²SCAN+rVV10": -0.2, "r²SCAN": 0.1, "rev-vdW-DF2": -0.18, "PBE0-D3(BJ)": -0.27}}, "barrier_eV": {"r²SCAN+rVV10": 1.59, "r²SCAN": 1.63, "rev-vdW-DF2": 1.56, "PBE0-D3(BJ)": 1.59}, "r²SCAN+rVV10": {"zero-point_energies_to_add_eV": {"before the top": 0.05, "top": 0.11, "products": 0.12}, "bare_film": {"M's_neighbours_Å": "O 1.62, O 1.63, O 1.64, C 1.84", "X's_neighbours_Å": "Si 1.63, Si 1.64", "angles_at_X_from_M_degrees": [134], "distances_Å": {"M–X": 1.64}, "Bader_charges": {"M": 3.15, "X": -1.64}, "gap_at_Γ_eV": {"r²SCAN+rVV10": 6.12, "PBE0-D3(BJ)": 7.88}}, "before the top": {"distances_Å": {"M–X": 1.63, "M–Y": 5.53, "Y–H": 1.45, "X–H": 6.47}, "Bader_charges": {"M": 3.15, "X": -1.64, "Y": -0.25, "H": 0.24}, "Y's_neighbours_Å": "H 1.45", "gap_at_Γ_eV": {"r²SCAN+rVV10": 5.98, "PBE0-D3(BJ)": 7.68}}, "top": {"distances_Å": {"M–X": 1.93, "M–Y": 2.68, "Y–H": 2.04, "X–H": 1.0}, "Bader_charges": {"M": 2.98, "X": -1.54, "Y": -0.66, "H": 0.65}, "gap_at_Γ_eV": {"r²SCAN+rVV10": 5.22, "PBE0-D3(BJ)": 6.76}}, "products": {"distances_Å": {"M–X": 4.09, "M–Y": 2.26, "Y–H": 2.67, "X–H": 0.97}, "Bader_charges": {"M": 3.02, "X": -1.46, "Y": -0.71, "H": 0.64}, "Y's_neighbours_Å": "Si 2.26", "gap_at_Γ_eV": {"r²SCAN+rVV10": 5.98, "PBE0-D3(BJ)": 7.62}}, "atoms_about_M_at_the_top_Å": "Si(M) 0.00 0.00 0.00; O -0.58 -0.56 -1.41; O -1.20 0.26 1.09; C 0.93 -1.44 0.74; O(X) -0.21 1.82 -0.60; H(H) 0.74 2.14 -0.64; H 0.19 -2.21 1.00; H 1.61 -1.85 -0.01; H 1.50 -1.18 1.63; Br(Y) 2.44 1.10 -0.18; Si -1.34 2.77 -1.43; H -3.05 1.06 -1.15; C -2.76 1.74 -1.95; H 3.28 -1.14 -1.80; O -0.50 3.40 -2.65; O -1.78 3.96 -0.43; H 4.73 0.27 1.47", "rates": {"25 °C": {"log10_prefactor_per_s": 10.8, "log10_rate_once_there_per_s": -16.0, "log10_rate_at_1_bar_per_s": -16.6, "its_range_over_the_methods": [-21.2, -16.5], "free_energy_of_reaction_eV": 0.36}, "400 °C": {"log10_prefactor_per_s": 11.4, "log10_rate_once_there_per_s": -0.5, "log10_rate_at_1_bar_per_s": -4.6, "its_range_over_the_methods": [-6.7, -4.5], "free_energy_of_reaction_eV": 0.9}, "900 °C": {"log10_prefactor_per_s": 11.5, "log10_rate_once_there_per_s": 4.7, "log10_rate_at_1_bar_per_s": -0.4, "its_range_over_the_methods": [-1.6, -0.3], "free_energy_of_reaction_eV": 1.57}}}}, {"cell": 3, "atoms_M_and_X": [9, 75], "chosen_for": "being typical", "outcome": "The path has one saddle. The barrier counts from another minimum of the molecule's, which lies 0.06 eV under the path's start. With the rest of the film held, the reacting atoms have no unstable vibration at the top, so their softest stands in for it, and any rate is rougher.", "over_the_free_gas_and_the_bare_film_eV": {"before the top": {"r²SCAN+rVV10": -0.43, "r²SCAN": -0.2, "rev-vdW-DF2": -0.39, "PBE0-D3(BJ)": -0.45}, "top": {"r²SCAN+rVV10": 1.26, "r²SCAN": 1.53, "rev-vdW-DF2": 1.18, "PBE0-D3(BJ)": 1.22}, "products": {"r²SCAN+rVV10": 0.57, "r²SCAN": 0.88, "rev-vdW-DF2": 0.6, "PBE0-D3(BJ)": 0.55}}, "barrier_eV": {"r²SCAN+rVV10": 1.69, "r²SCAN": 1.73, "rev-vdW-DF2": 1.57, "PBE0-D3(BJ)": 1.67}, "r²SCAN+rVV10": {"zero-point_energies_to_add_eV": {"before the top": 0.04, "top": 0.13, "products": 0.14}, "bare_film": {"M's_neighbours_Å": "O 1.61, O 1.61, O 1.61, O 1.62", "X's_neighbours_Å": "Si 1.61, Si 1.62", "angles_at_X_from_M_degrees": [145], "distances_Å": {"M–X": 1.61}, "Bader_charges": {"M": 3.27, "X": -1.64}, "gap_at_Γ_eV": {"r²SCAN+rVV10": 6.12, "PBE0-D3(BJ)": 7.88}}, "before the top": {"distances_Å": {"M–X": 1.61, "M–Y": 4.43, "Y–H": 1.45, "X–H": 4.26}, "Bader_charges": {"M": 3.28, "X": -1.64, "Y": -0.26, "H": 0.24}, "Y's_neighbours_Å": "H 1.45", "gap_at_Γ_eV": {"r²SCAN+rVV10": 6.0, "PBE0-D3(BJ)": 7.69}}, "top": {"distances_Å": {"M–X": 2.03, "M–Y": 2.4, "Y–H": 2.16, "X–H": 0.98}, "Bader_charges": {"M": 3.14, "X": -1.51, "Y": -0.67, "H": 0.65}, "gap_at_Γ_eV": {"r²SCAN+rVV10": 5.58, "PBE0-D3(BJ)": 7.26}}, "products": {"distances_Å": {"M–X": 3.61, "M–Y": 2.19, "Y–H": 2.92, "X–H": 0.97}, "Bader_charges": {"M": 3.14, "X": -1.5, "Y": -0.7, "H": 0.67}, "Y's_neighbours_Å": "Si 2.19", "gap_at_Γ_eV": {"r²SCAN+rVV10": 6.05, "PBE0-D3(BJ)": 7.79}}, "atoms_about_M_at_the_top_Å": "Si(M) 0.00 0.00 0.00; O 0.53 1.52 0.25; O -0.89 -0.13 -1.38; O 1.35 -0.80 -0.51; O(X) -1.79 0.34 0.89; Br(Y) 0.19 -1.18 2.08; H(H) -1.64 -0.06 1.77; Si -3.28 1.11 0.82; O -3.06 2.64 0.39; H 2.55 -2.87 1.45; O -4.24 0.34 -0.18; O -3.79 0.99 2.34; H -1.21 -1.33 4.36", "rates": {"25 °C": {"log10_prefactor_per_s": 10.3, "log10_rate_once_there_per_s": -18.2, "log10_rate_at_1_bar_per_s": -18.8, "its_range_over_the_methods": [-23.4, -17.4], "free_energy_of_reaction_eV": 1.16}, "400 °C": {"log10_prefactor_per_s": 11.0, "log10_rate_once_there_per_s": -1.6, "log10_rate_at_1_bar_per_s": -5.7, "its_range_over_the_methods": [-7.8, -5.1], "free_energy_of_reaction_eV": 1.72}, "900 °C": {"log10_prefactor_per_s": 11.2, "log10_rate_once_there_per_s": 4.0, "log10_rate_at_1_bar_per_s": -1.1, "its_range_over_the_methods": [-2.3, -0.8], "free_energy_of_reaction_eV": 2.43}}}}, {"cell": 3, "atoms_M_and_X": [27, 90], "chosen_for": "a low top", "outcome": "The path has one saddle. With the rest of the film held, the reacting atoms have no unstable vibration at the top, so their softest stands in for it, and any rate is rougher. The products' lowest form is 0.14 eV under the path's own end.", "over_the_free_gas_and_the_bare_film_eV": {"before the top": {"r²SCAN+rVV10": -0.15, "r²SCAN": 0.15, "rev-vdW-DF2": -0.06, "PBE0-D3(BJ)": -0.14}, "top": {"r²SCAN+rVV10": 0.72, "r²SCAN": 1.01, "rev-vdW-DF2": 0.72, "PBE0-D3(BJ)": 0.7}, "products": {"r²SCAN+rVV10": 0.08, "r²SCAN": 0.35, "rev-vdW-DF2": 0.16, "PBE0-D3(BJ)": 0.05}}, "barrier_eV": {"r²SCAN+rVV10": 0.87, "r²SCAN": 0.86, "rev-vdW-DF2": 0.78, "PBE0-D3(BJ)": 0.84}, "r²SCAN+rVV10": {"zero-point_energies_to_add_eV": {"before the top": 0.05, "top": 0.12, "products": 0.12}, "bare_film": {"M's_neighbours_Å": "O 1.63, O 1.64, O 1.65, C 1.84", "X's_neighbours_Å": "Si 1.65, Si 1.65", "angles_at_X_from_M_degrees": [127], "distances_Å": {"M–X": 1.65}, "Bader_charges": {"M": 3.14, "X": -1.65}, "gap_at_Γ_eV": {"r²SCAN+rVV10": 6.12, "PBE0-D3(BJ)": 7.88}}, "before the top": {"distances_Å": {"M–X": 1.67, "M–Y": 3.67, "Y–H": 1.46, "X–H": 1.73}, "Bader_charges": {"M": 3.14, "X": -1.62, "Y": -0.26, "H": 0.26}, "Y's_neighbours_Å": "H 1.46", "gap_at_Γ_eV": {"r²SCAN+rVV10": 6.0, "PBE0-D3(BJ)": 7.64}}, "top": {"distances_Å": {"M–X": 2.01, "M–Y": 2.52, "Y–H": 2.18, "X–H": 0.98}, "Bader_charges": {"M": 2.99, "X": -1.52, "Y": -0.66, "H": 0.65}, "gap_at_Γ_eV": {"r²SCAN+rVV10": 5.45, "PBE0-D3(BJ)": 7.02}}, "products": {"distances_Å": {"M–X": 3.4, "M–Y": 2.25, "Y–H": 2.43, "X–H": 0.97}, "Bader_charges": {"M": 3.03, "X": -1.46, "Y": -0.7, "H": 0.62}, "Y's_neighbours_Å": "Si 2.25", "gap_at_Γ_eV": {"r²SCAN+rVV10": 6.17, "PBE0-D3(BJ)": 7.9}}, "atoms_about_M_at_the_top_Å": "Si(M) 0.00 0.00 0.00; O -1.25 1.04 0.03; O -0.45 -1.47 0.62; C 0.30 -0.56 -1.75; O(X) 0.60 0.41 1.87; H -0.55 -1.20 -2.04; H(H) 1.29 1.10 1.75; H 0.37 0.28 -2.43; H 1.22 -1.15 -1.83; Br(Y) 1.95 1.58 -0.27; H 2.63 -0.96 0.75; Si -0.09 0.15 3.40; O -1.10 -1.09 3.12; H 0.24 3.82 -0.95; O -0.90 1.48 3.81; H 4.22 0.78 1.35; C 1.25 -0.20 4.60; H 4.35 2.51 -1.32", "rates": {"25 °C": {"log10_prefactor_per_s": 10.8, "log10_rate_once_there_per_s": -3.9, "log10_rate_at_1_bar_per_s": -9.4, "its_range_over_the_methods": [-14.3, -9.0], "free_energy_of_reaction_eV": 0.64}, "400 °C": {"log10_prefactor_per_s": 11.5, "log10_rate_once_there_per_s": 5.0, "log10_rate_at_1_bar_per_s": -1.5, "its_range_over_the_methods": [-3.6, -1.3], "free_energy_of_reaction_eV": 1.19}, "900 °C": {"log10_prefactor_per_s": 11.7, "log10_rate_once_there_per_s": 8.0, "log10_rate_at_1_bar_per_s": 1.3, "its_range_over_the_methods": [0.1, 1.4], "free_energy_of_reaction_eV": 1.87}}}}], "run_times": ["r²SCAN+rVV10 relaxation of the film alone, in VASP, 3 runs (144 atoms): 359 to 637 s each on 16 vCPUs (AMD EPYC, Intel Xeon).", "a search for the reaction's paths with the learned potential PET-MAD and D3(BJ), 3 runs (146 atoms): 9,860 to 12,307 s each on 8 vCPUs (AMD EPYC).", "r²SCAN+rVV10 search for the saddle and its two sides, in VASP, with the learned potential PET-MAD choosing the steps, 6 runs (146 atoms): 1,755 to 2,565 s each on 16 vCPUs (AMD EPYC, Intel Xeon).", "r²SCAN+rVV10 relaxation of the products, in VASP, with the learned potential PET-MAD choosing the steps, 6 runs (146 atoms): 208 to 555 s each on 16 vCPUs (AMD EPYC, Intel Xeon).", "single points in r²SCAN+rVV10, then rev-vdW-DF2, then r²SCAN, then PBE0-D3(BJ), in VASP, 22 runs (2 to 146 atoms): 338 to 2,448 s each on 16 vCPUs (AMD EPYC, Intel Xeon).", "r²SCAN+rVV10 vibrations of the reacting atoms, by finite differences, in VASP, 24 runs (144 to 146 atoms): 597 to 2,039 s each on 16 vCPUs (AMD EPYC, Intel Xeon).", "r²SCAN+rVV10 single points with no spin, opposed spins and as a triplet, in VASP, 12 runs (146 atoms): 371 to 770 s each on 16 vCPUs (AMD EPYC, Intel Xeon).", "r²SCAN+rVV10 relaxation of the film once the gas is taken out, in VASP, with the learned potential PET-MAD choosing the steps, 6 runs (144 atoms): 290 to 1,180 s each on 16 vCPUs (AMD EPYC, Intel Xeon).", "r²SCAN+rVV10 relaxation and vibrations of the free gas, in VASP (2 atoms): 370 s on 16 vCPUs (AMD EPYC)."]}